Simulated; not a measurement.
{"formula": "KCu7CdO2(SeO3)2Cl9", "space_group": "C2/m", "property": "refractive index and optical absorption", "method": {"name": "r²SCAN by independent particles, moved to HSE06's gap, without excitons, local fields, phonons or spin–orbit coupling", "program": "dft", "known_error": "We have no test on magnets, and in our tests on 54 other crystals with direct gaps over 1.2 eV, it missed the refractive index measured below the gap by 3% on average."}, "notes": ["The onsets share the error of HSE06's gap. In our tests on nine magnetic oxides of copper, HSE06's gap was always wider than the measured one, by 1.4 eV on average.", "Coordinates of k are in the reciprocal axes of the conventional cell.", "The remaining notes are on the crystal's structure and ground state.", "r²SCAN binds monovalent Cu in oxides too weakly against divalent Cu and the metal, by about 0.1 eV for each Cu atom in our test against measurement. So it makes Cu₂O unstable against CuO and Cu, though the real one is stable. r²SCAN binds monovalent Cu in halides too weakly against divalent Cu and the metal, by 0.3 to 0.5 eV for each Cu atom in our tests against measurement. So it makes the real CuCl, CuBr and CuI unstable, and halides with less Cu too stable.", "r²SCAN can choose the wrong magnetic order, or give one to a crystal that really has none."], "caution": "Some of these results are doubtful; see the notes after them.", "structure": {"cell": {"a": 15.255, "b": 8.769, "c": 15.563, "beta": 90.4}, "sites": [["K", "4i", 0.0014, 0, 0.25], ["Cu", "4i", 0.3333, 0, 0.7495], ["Cu", "4i", 0.4523, 0, 0.9088], ["Cu", "4i", 0.4527, 0, 0.5914], ["Cu", "8j", 0.2268, 0.3223, 0.0911], ["Cu", "8j", 0.2274, 0.3225, 0.4087], ["Cd", "2a", 0, 0, 0], ["Cd", "2c", 0, 0, 0.5], ["O", "4i", 0.3327, 0, 0.8729], ["O", "4i", 0.3342, 0, 0.6265], ["O", "4i", 0.4312, 0, 0.4524], ["O", "4i", 0.4317, 0, 0.0437], ["O", "8j", 0.2148, 0.3523, 0.9535], ["O", "8j", 0.2156, 0.3527, 0.544], ["Se", "4i", 0.3323, 0, 0.4014], ["Se", "4i", 0.3349, 0, 0.099], ["Cl", "4i", 0.1374, 0, 0.599], ["Cl", "4i", 0.1412, 0, 0.8981], ["Cl", "4i", 0.4922, 0, 0.7581], ["Cl", "8j", 0.0647, 0.2159, 0.3995], ["Cl", "8j", 0.0738, 0.2038, 0.0988], ["Cl", "8j", 0.2453, 0.2605, 0.2546]], "relaxed_in": "r²SCAN", "starting_structure": "a measured one from the Crystallography Open Database"}, "values": {"refractive_index_at_long_wavelengths": 1.93, "electronic_permittivity": 3.74, "refractive_index_at_589_nm": 2.02, "refractive_index_at_589_nm_by_polarisation": {"along b": 2.01, "at 8° from a": 2.01, "nearly perpendicular to the ab plane": 2.05}, "birefringence_at_long_wavelengths": 0.024, "birefringence_at_589_nm": 0.048, "abbe_number": 11, "onset_of_direct_absorption_at_1_per_μm_eV": 3.06, "onset_above_band_gap_eV": 0.16, "onset_of_direct_absorption_at_10_per_μm_eV": 3.31, "direct_absorption_at_589_nm_per_μm": 0, "efficiency_of_an_ideal_solar_cell_0.5_μm_thick_by_direct_absorption_percent": 3.8}, "ground_state": {"method": "r²SCAN", "program": "dft", "energy_above_hull_meV_per_atom": 11, "magnetic_order": "antiferromagnetic"}, "notes_on_the_results": {"notes": ["Every transition is moved up by 2.19 eV, which makes the least direct gap 3.01 eV, as in HSE06. The band gap in HSE06 is 2.89 eV, and without phonons nothing is absorbed between the two.", "The transition across r²SCAN's least direct gap, at the zone-boundary point k = (1, 0, 0), is forbidden or nearly so: its Kane energy 2|p|²/m is under 0.01 eV. No transition at that point up to 3.0 eV higher has a mean Kane energy of 1 eV.", "The polarisations' onsets lie close together: their spread, from where one reaches 1 per μm to where all do, is 0.04 eV.", "Up to 10 eV, the mean ε₂, smoothed by 0.1 eV, has peaks of 2.6 at 3.8 eV and 2.1 at 7.5 eV.", "Sunlight (AM1.5G) offers 2.5 mA/cm² above the band gap of 2.89 eV, of which a film 500 nm thick on a mirror, with no reflection at its front, absorbs 1.6 by direct transitions. With only the radiative loss of a perfect absorber with that gap, a film's efficiency would be 3.8%. That is as uncertain as the absorption near the edge.", "The shift exceeds the gap that it corrects, so the strength of the absorption near the edge is uncertain. Where that absorption is strong, the index is uncertain too, even at long wavelengths. In a magnet one shift for all transitions is crude, and those within an ion's own shell, which colour many such crystals, are missing.", "The remaining notes are on the crystal's structure and ground state.", "The crystal's relaxation began in space group P6_3/mmc with 56 atoms in the primitive cell, and didn't keep that symmetry.", "Without a U, the gap in r²SCAN of a compound with moments on an open d shell can be several times too narrow."]}, "run_times": {"this_property": ["HSE06 single point with band energies (56 atoms, 4 k-points, bands at 5 k-points, spin-polarised): 5.0 min on 32 vCPUs (Intel Xeon).", "r²SCAN single point with independent-particle optics (56 atoms, 50 k-points, 508 bands, k·p interpolation between the k-points, spin-polarised): 16 min on 16 vCPUs (Intel Xeon).", "r²SCAN single point with independent-particle optics (56 atoms, 50 k-points, 1 k-point for the optics, 76 empty bands, spin-polarised): 20 min on 16 vCPUs (Intel Xeon).", "Together these used 12 vCPU-hours."]}}